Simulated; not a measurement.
{"formula": "BaPd(SO4)2", "space_group": "C2/m", "property": "point defect", "of": {"defect": "N on O's site", "site": ["O", "8j", 0.0027, 0.2606, 0.314]}, "method": {"name": "HSE06 supercell at one k-point, with the atoms held where r²SCAN left them after a search in PBEsol, and corrected for its size", "program": "VASP 6.6.1, with our DFT code for the band gap and the permittivities, and pydefect 0.10.1 for the correction"}, "notes": ["Only the nearest neighbours are listed, so longer bonds may be left out.", "The remaining notes are on the crystal's structure and ground state.", "In our tests on compounds of Rh, Ir, Pd, Pt or Au with oxygen or a halogen, the gap in r²SCAN was typically 30 to 50% narrower than HSE06's, which may itself be too wide."], "caution": "Some of these results are doubtful; see the notes after them.", "structure": {"cell": {"a": 10.408, "b": 5.069, "c": 8.14, "beta": 118.7}, "sites": [["Ba", "2a", 0, 0, 0], ["Pd", "2c", 0, 0, 0.5], ["S", "4i", 0.406, 0, 0.232], ["O", "4i", 0.285, 0, 0.2724], ["O", "4i", 0.3637, 0, 0.0317], ["O", "8j", 0.0027, 0.2606, 0.314]], "relaxed_in": "r²SCAN", "starting_structure": "a calculated one from the Alexandria database"}, "values": {"host_band_gap_eV": 3.33, "stable_charges": [0, -1], "transition_levels": [{"charges": "0/-1", "above_valence_band_eV": 2.39, "below_conduction_band_eV": 0.93}]}, "ground_state": {"method": "r²SCAN", "program": "our DFT code", "energy_above_hull_meV_per_atom": 25, "magnetic_order": "none"}, "notes_on_the_results": {"notes": ["Charges from +1 to −1 were calculated, in a supercell of 48 atoms whose images lie 9.6 Å apart. There, at one mean-value k-point, away from Γ, VASP relaxed ten defect structures with PBEsol, and then, with r²SCAN, the best at each charge that the defect held. A relaxation stops, often at its first step in the second functional, once it is predicted to gain under 4 meV more in the first or 8 meV in the second, and that gain is counted. One that runs out of steps may have up to 50 meV left. The size correction (after Kumagai and Oba) uses a static permittivity of 4.9 to 8.3 by axis. Of three sites it is on the one that is lowest at a charge of −1, by 0.55 and 0.98 eV in PBEsol. Its other charges were started only there, and on another site its levels may differ.", "VASP then ran HSE06 on three of the defect's structures and on the perfect cell, with the atoms held. Those are the states that were stable in r²SCAN or might become so, and the hybrid hasn't tested any other charge. The valence-band top is the perfect cell's highest level, moved by r²SCAN's step from its k-point to the true top, and the gap of 3.3 eV is HSE06's by our DFT code.", "As the Fermi level rises through the gap, the defect's charge goes from 0 to −1. (0/−1) lies 2.39 eV above the valence-band top and 0.93 eV below the conduction-band bottom. No positive state was found to be stable in the gap (though the crossing (+1/0) lies only 0.45 eV inside the valence band).", "Counting from the valence-band top, the study from r²SCAN's energies, in the same gap, has (+1/0) at 0.43 eV; (0/−1) at 2.51 eV.", "At a charge of −1, it has 1 S at 1.51 Å and 1 Pd at 1.95 Å, where O had 1 S at 1.51 Å and 1 Pd at 2.02 Å. At a charge of 0, with one unpaired electron and 61% of the atoms' spin on one N, it has 1 S at 1.60 Å and 1 Pd at 1.89 Å, where O had 1 S at 1.51 Å and 1 Pd at 2.02 Å.", "At a charge of +1, HSE06 leaves a force of 1.8 eV/Å, net of any in the perfect cell, on an atom of a localised state that misses being stable by 0.45 eV, so that state might gain up to some tenths of an eV by relaxing.", "In the study in r²SCAN, the last electron at a charge of −1 is bound hardly more deeply, if at all, than one that traps itself in the perfect crystal, which gains 0.86 eV with its self-interaction avoided. So it may belong or pass to the host, and that charge may not be stable. In such a compound of Pd, HSE06's gap may be too wide as well as too narrow, and the levels' depths err with it."], "on_the_method": {"known_error": "Only two deep acceptors' levels were checked, which were 0.06 and 0.13 eV deeper than measured."}}, "run_times": {"this_property": ["Our DFT code, r²SCAN single point (12 atoms, 60 k-points): 12 s on 4 vCPUs (Intel Xeon).", "Our DFT code, HSE06 single point with band energies (12 atoms, 60 k-points, bands at 2 k-points): 52 s on 16 vCPUs (Intel Xeon).", "Our DFT code, r²SCAN single point with band energies (12 atoms, 100 k-points, bands at 4 k-points): 12 s on 4 vCPUs (Intel Xeon).", "Our DFT code, r²SCAN DFPT Γ-point phonons, permittivity and Born charges with their ground state (12 atoms, 100 k-points, further k-points of its own for the field's response): 56 s on 16 vCPUs (Intel Xeon).", "pydefect, finite-size charge corrections, 12 runs: 2 to 3 s each on 4 vCPUs (AMD EPYC), summing to 26 s.", "Its runs, timed or not, include those on the perfect crystal, and the semilocal search for the defect's structures."]}}